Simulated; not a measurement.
{"formula": "Ca4BiPO", "space_group": "I4mm", "property": "lattice thermal conductivity", "of": {"temperature_K": 600}, "method": {"name": "the phonons' Boltzmann equation with three-phonon, four-phonon and isotope scattering, and wave-like tunnelling between branches, on forces from r²SCAN", "program": "The DFT code, phono3py 4.13 and FourPhonon 1.3, with our own scripts for the force constants", "known_error": "In our tests near 300 K, some in PBEsol, crystals that were too anharmonic for this method or had imaginary modes came out at 0.3 to 4 times the measured value."}, "notes": ["Bi and P are ordered here on sites with like surroundings, over which a real sample may mix them at random. The conductivity is the ordered model's. Scattering by disorder is left out, so the disordered alloy's may be several times lower, above all where it mixes unlike masses.", "An element's sites are numbered in the order in which the structure lists them.", "Wavevectors q are in the reciprocal axes of the conventional cell.", "The vibrations are calculated without spin–orbit coupling, which can shift them with such heavy atoms.", "The remaining notes are on the crystal's structure and ground state.", "Without spin–orbit coupling, the gap in r²SCAN of a compound of Pb, Bi or Po can be far wider than the real one, as it is in PbTe and Bi₂Te₃.", "With spin–orbit coupling a gap in r²SCAN is usually too narrow, so it needn't be nearer the real one than the gap without."], "caution": "Some of these results are doubtful; see the notes after them.", "values": {"conductivity_W_per_m_K": null}, "structure": {"cell": {"a": 4.585, "c": 16.238}, "sites": [["Ca", "2a", 0, 0, 0], ["Ca", "2a", 0, 0, 0.3528], ["Ca", "4b", 0, 0.5, 0.1549], ["Bi", "2a", 0, 0, 0.8031], ["P", "2a", 0, 0, 0.5308], ["O", "2a", 0, 0, 0.1409]], "relaxed_in": "r²SCAN", "starting_structure": "a calculated one from the Open Quantum Materials Database"}, "ground_state": {"method": "r²SCAN", "program": "dft", "energy_above_hull_meV_per_atom": 7, "magnetic_order": "none"}, "notes_on_the_results": {"notes": ["The conductivity isn't settled, since at 600 K the calculated widths of its phonons are on average 11.6% of their frequencies, and we trust this perturbation theory only up to 8%. Without four-phonon scattering, whose calculated rates are unsure once they are so high, the mean width would be 5.6%. The fitted force constants give no imaginary phonon.", "The solution itself came to 1.31 W/(m K), as a mean over directions. That and the figures below may be far off, and count as no values. In our tests, crystals that were too anharmonic mostly came out at 0.4 to 0.9 times their measured conductivities, but CuI at 4 times. The force constants were fitted to the forces in 148 randomly displaced supercells, with Born charges found by perturbation theory with r²SCAN.", "By direction, the solution came to 1.39 W/(m K) in the plane of a and b, and 1.14 along c.", "The heat capacity is 1.66 MJ/(m³ K). In displacements as large as classical thermal motion's, the cubic forces are 23% of the harmonic ones. The strongest bonds set that figure, which says little of a loosely held atom. Over all the modes, most of which carry little heat, the phonons' widths are on average 11.6% of their frequencies, and would be 5.6% without four-phonon scattering. Four-phonon collisions make 20% of the scattering of those that carry the heat.", "Half of the heat is carried by phonons below 43 cm⁻¹, and nine tenths below 254, in a spectrum that reaches 449. Half is carried by free paths of over 18 nm, in modes that hold 0.58% of the heat capacity. Half is carried by phonons that are faster than 2.6 km/s, and half by those that live longer than 7.1 ps. These medians follow whichever modes still carry the heat, so more scattering can raise them.", "By frequency, in steps of 50 cm⁻¹ from zero, the shares of the heat are 61, 12, 6, 6, 6, 4 and 3%, with 4% above 350. By branch, counted from the lowest at each wavevector, the first 6 carry 25, 21, 26, 0, 0 and 2%, and the other 15 together 25%.", "These are the 8 modes with the largest shares of the heat on this mesh of 2,250 wavevectors, each with its number of equivalent wavevectors, its frequency, speed and lifetime, and their joint share: branch 3 at q = (1/15, 0, 1/5), ×8, 30 cm⁻¹, 4.5 km/s, 19 ps, 5.0%; branch 1 at q = (1/15, 0, 0), ×4, 14 cm⁻¹, 3.0 km/s, 54 ps, 3.9%; branch 3 at q = (0, 0, 1/5), ×2, 20 cm⁻¹, 4.8 km/s, 49 ps, 3.6%; branch 2 at q = (0, 0, 1/5), ×2, 12 cm⁻¹, 2.8 km/s, 110 ps, 2.9%; branch 1 at q = (0, 0, 1/5), ×2, 12 cm⁻¹, 2.8 km/s, 110 ps, 2.9%; branch 3 at q = (1/15, 0, 0), ×4, 25 cm⁻¹, 4.8 km/s, 12 ps, 2.2%; branch 3 at q = (1/15, 1/15, 1/5), ×8, 38 cm⁻¹, 4.2 km/s, 9.5 ps, 2.0%; branch 1 at q = (1/15, 0, 1/5), ×8, 19 cm⁻¹, 2.9 km/s, 16 ps, 1.8%. The modes nearest Γ also stand for the longer waves that the mesh misses, so their shares, and those of the lowest frequencies, depend on the mesh. The four-phonon rates are sampled at random, so the lifetime and share of a mode that is scattered mostly that way can be far off.", "It would be 24% higher without four-phonon scattering, the same with one isotope of each element, and 1% lower by relaxation times, which treat every collision as resisting the flow. Tunnelling between modes gives 20% of it, or 0.26 W/(m K), which is left out of the shares of the heat above. Our own correction for the longest sound waves, which phono3py's mesh samples poorly, gives 9% of the conductivity. In grains of 100 nm, whose walls scatter every phonon, it is 1.05 W/(m K), or 80% as much. That includes 0.26 W/(m K) of tunnelling, which was calculated again with the walls' scattering added to the modes' widths. Of the heat in those grains, tunnelling aside, half is carried below 51 cm⁻¹ and nine tenths below 288, and the lowest three branches carry 63%. With tunnelling, the conductivity within such a grain is 1.19 W/(m K) along a, 1.19 along b and 0.78 along c. Tunnelling isn't calculated again for the mean values without four-phonon scattering and with one isotope of each element, but is held at 0.26 W/(m K).", "By the fitted force constants, the lowest optical mode at Γ is 82 cm⁻¹, moving the atoms mostly perpendicular to c, with 51% of its kinetic energy on Ca (35% on Ca1 and 16% on Ca3) and 41% on Bi; and the lowest mode of the waves that double the cell, at the zone-boundary point q = (0, 0, 1), is 43 cm⁻¹, moving the atoms mostly perpendicular to c, with 76% of its kinetic energy on Bi and 19% on Ca (12% on Ca3). A mode can be low because its atoms are heavy, so these shares needn't show which atom is held most loosely.", "At 600 K its phonons are strongly damped. Heat then also shifts their frequencies, which is left out, and can change the value by a third or more.", "A separate calculation of its harmonic spectrum, by frozen waves, found no imaginary mode at its own wavevectors."]}, "run_times": {"this_property": ["Drawing of randomly displaced supercells: 1 s on 4 vCPUs (Intel Xeon).", "r²SCAN single point, 142 runs: from 12 s (21 atoms, 12 k-points) to 38 s (35 atoms, 8 k-points) on 4 vCPUs (AMD EPYC), summing to 54 min.", "r²SCAN single point, 10 runs: from 11 s (21 atoms, 36 k-points) to 25 s (35 atoms, 3×3×3 k-mesh) on 16 vCPUs (AMD EPYC), summing to 2.6 min.", "r²SCAN DFPT permittivity and Born charges with their ground state (7 atoms, 100 k-points, 600-point k-mesh for the density and further k-points of its own for the field's response): 1.8 min on 4 vCPUs (AMD EPYC).", "phono3py and FourPhonon, phonon Boltzmann transport with three-phonon scattering and randomly sampled four-phonon processes, after a fit of force constants to given forces (7 atoms, 2,250 three-phonon q-points): 3.4 min on 16 vCPUs (Intel Xeon).", "Together these used 5.4 vCPU-hours."]}}